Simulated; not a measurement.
{"formula": "Nb2AuC", "space_group": "R3m", "property": "relaxed structure and formation energy", "method": {"name": "r²SCAN", "program": "our DFT code", "known_error": "On alloys and other crystals with few anions or none in our tests, it missed measured formation enthalpies by 0.05 eV per atom and volumes by 1.5% on average. Its competing phases and elements may have used any of our builds. Put on one zero, their energies agreed within 0.13 meV per atom in nine of ten, but about one magnetic run in fifty ended in another state."}, "notes": ["A learned potential took the relaxation's first steps, and DFT finished it. No distortion of lower symmetry was looked for, except any that an order of spins or orbitals brings, so the crystal may be unstable against one.", "The values with spin–orbit coupling rest on a further run, with no atom moved. All the others leave it out. In our tests on six compounds, our DFT code and VASP differed by 0.01 eV per atom on average in the coupling's effect on the formation energy.", "The hull is built from a list of measured and predicted phases of these elements, in the same method. Most of those were relaxed by a learned potential and then loosely by DFT, which in a few left the potential's cell as it was.", "In our tests the cohesive energies of 22 transition metals missed by 0.4 eV per atom on average, and a compound carries its elements' errors in proportion.", "The states at the Fermi level are averaged over about 0.1 eV.", "A label such as Nb1 counts that element's sites, in the structure's order.", "The formation energy is relative to bcc Nb, fcc Au and graphite."], "values": {"formation_energy_eV_per_atom": -0.444, "energy_above_hull_meV_per_atom": 28, "cohesive_energy_eV_per_atom": 6.42, "band_gap_eV": 0.0, "states_at_fermi_level_per_eV_per_atom": 0.68, "unenhanced_sommerfeld_coefficient_mJ_per_K2_per_mol_of_atoms": 1.61, "density_g_per_cm3": 10.96, "volume_Å3_per_atom": 14.96, "magnetic_order": "none", "formation_energy_with_spin_orbit_eV_per_atom": -0.457, "band_gap_with_spin_orbit_eV": 0.0, "states_at_fermi_level_with_spin_orbit_per_eV_per_atom": 0.69, "dimensions_of_bonding": 3, "is_polar": true, "nearest_neighbours_Å": {"Nb–C": 2.17, "Nb–Au": 2.9}, "neighbours": {"Nb1": "3 C at 2.17 Å, 3 Au at 2.90 Å and 9 Nb (3 at 3.01 and 6 at 3.15 Å)", "Nb2": "3 C at 2.18 Å, 3 Au at 2.94 Å and 9 Nb (3 at 3.01 and 6 at 3.15 Å)", "Au": "6 Nb (3 at 2.90 and 3 at 2.94 Å) and 6 Au at 3.15 Å", "C": "6 Nb (3 at 2.17 and 3 at 2.18 Å) [CNb₆ octahedron]"}, "lowest_mixture_of_other_formulas": [{"formula": "NbAu2", "space_group": "P6/mmm", "share_of_atoms": 0.375, "formation_energy_eV_per_atom": -0.168, "structure_is_from": "the Materials Project"}, {"formula": "Nb6C5", "space_group": "C2/m", "share_of_atoms": 0.344, "formation_energy_eV_per_atom": -0.699, "structure_is_from": "the Materials Project"}, {"formula": "Nb2C", "space_group": "Pnma", "share_of_atoms": 0.281, "formation_energy_eV_per_atom": -0.591, "structure_is_from": "the Materials Project"}], "energy_above_that_mixture_meV_per_atom": 26}, "structure": {"cell": {"a": 3.151, "c": 20.882}, "sites": [["Nb", "3a", 0, 0, 0], ["Nb", "3a", 0, 0, 0.2187], ["Au", "3a", 0, 0, 0.4415], ["C", "3a", 0, 0, 0.6098]], "relaxed_in": "r²SCAN", "before_relaxation": {"source": "a calculated one from the Alexandria database", "space_group": "R3m", "cell": {"a": 3.17, "c": 21.076}, "sites": [["Nb", "3a", 0, 0, 0], ["Nb", "3a", 0, 0, 0.2195], ["Au", "3a", 0, 0, 0.442], ["C", "3a", 0, 0, 0.61]]}}, "notes_on_the_results": {"notes": ["Through its 3 C, each Nb shares edges with 3 Nb, and corners with 9 Nb (Nb–C–Nb 92 to 180°). That count leaves out Au.", "The crystal lies 28 meV per atom above another structure of this formula, one from our own calculations in space group P6_3/mmc. That structure has a formation energy of −0.472 eV per atom and 15.0 Å³ per atom, and is listed with 8 atoms in its primitive cell. On its own mesh of k-points, that structure's gap is zero in r²SCAN.", "No lower state came from starting with parallel or opposed spins."]}, "run_times": {"relaxation_and_ground_state": ["The learned potential PET-MAD, first guess at the structure, which DFT may not use (4 atoms): 14 s on 4 vCPUs (AMD EPYC).", "Our DFT code, r²SCAN single point, 10 runs: from 10 s (4 atoms, 675 k-points, light settings) to 35 s (8 atoms, 361 k-points, spin-polarised, light settings) on 4 vCPUs (Intel Xeon), summing to 3.1 min.", "Our DFT code, r²SCAN single point, 2 runs (8 atoms, 392 k-points, spin-polarised, light settings): 7 to 17 s each on 16 vCPUs.", "Our DFT code, r²SCAN relaxation (4 atoms, 722 k-points, 6 steps): 21 s on 4 vCPUs (Intel Xeon).", "Our DFT code, r²SCAN relaxation (4 atoms, 4,624 k-points, 6 steps): 15 s on 16 vCPUs (AMD EPYC).", "Our DFT code, r²SCAN single point with band energies (4 atoms, 800 k-points, bands at 391 k-points): 31 s on 4 vCPUs (Intel Xeon).", "Our DFT code, r²SCAN single point with density of states (4 atoms, 2,700 k-points): 30 s on 4 vCPUs (Intel Xeon).", "Our DFT code, r²SCAN+SOC single point with density of states (4 atoms, 2,700 k-points): 12 s on 16 vCPUs (AMD EPYC).", "Together these used 32 vCPU-minutes."]}}